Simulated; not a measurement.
{"formula": "TiAl", "space_group": "P4/mmm", "property": "the elastic constants, and the bulk, shear and Young's moduli, in HSE06+D3", "method": {"name": "small strains in HSE06, starting from the crystal as relaxed in HSE06+D3", "program": "dft", "run_in": "HSE06+D3", "as_run": ["There are no reliable elastic constants in HSE06+D3. A cell's moments in r²SCAN differ between the two k-meshes, so it can't correct for the coarse k-mesh."], "in_general": "The crystal is relaxed in HSE06, with D3 dispersion if its ground state is in HSE06+D3 or has layers, chains or molecules, and strained slightly along each independent direction, in its magnetic order. Each cell's atoms are relaxed on a coarse k-mesh, and r²SCAN's change of stress on a fine one corrects for that, except in magnetic, correlated or nearly gapless insulators. The moduli are Hill's means at 0 K. The DFT code relaxes the crystal and each strained cell's atoms, and gives the stresses. Our own scripts combine them and fit the constants."}, "caution": "Some of these results are doubtful; see the notes after them.", "values": {"bulk_modulus_in_HSE06+D3_in_GPa": null, "shear_modulus_in_HSE06+D3_in_GPa": null, "Young's_modulus_in_HSE06+D3_in_GPa": null}, "structure": {"cell": {"a": 2.758, "c": 4.039}, "sites": [["Ti", "1a", 0, 0, 0], ["Al", "1d", 0.5, 0.5, 0.5]], "relaxed_in": "HSE06+D3", "starting_structure": "a calculated one from the Materials Project"}, "notes_on_the_results": {"notes": ["There are no reliable elastic constants in HSE06+D3. A cell's moments in r²SCAN differ between the two k-meshes, so it can't correct for the coarse k-mesh.", "A linear fit to the stresses all the same gives, in GPa, C₁₁ = 241, C₁₂ = 55.4, C₁₃ = 75.5, C₃₃ = 211, C₄₄ = 140, C₆₆ = 68.2 (atoms relaxed under strains of about 2%, x along a and y in the plane of a and b). Hill's mean of those gives a bulk modulus of 123 GPa and a shear modulus of 97.3 GPa. These numbers may be far off, and don't count as results."]}, "run_times": {"this_calculation": ["r²SCAN+rVV10 relaxation in a fixed cell for the elastic constants, 10 runs (4 atoms, 19×19×19 k-mesh, spin-polarised, 1 step): 23 to 76 s each on 16 vCPUs, summing to 6.9 min.", "HSE06+D3 relaxation in a fixed cell for the elastic constants, 5 runs (4 atoms, 432 k-points, spin-polarised, 1 step): 2.3 to 8.3 min each on 16 vCPUs, summing to 27 min.", "r²SCAN+rVV10 single point for the elastic constants, 18 runs (4 atoms, spin-polarised): from 9 s (432 k-points) to 29 s (600 k-points) on 4 vCPUs, summing to 5.4 min.", "r²SCAN+rVV10 single point for the elastic constants, 10 runs (4 atoms, 19×19×19 k-mesh, spin-polarised): 11 to 56 s each on 16 vCPUs, summing to 5.5 min.", "HSE06+D3 single point for the elastic constants, 4 runs (4 atoms, 600 k-points, spin-polarised): 4.6 to 7.3 min each on 16 vCPUs, summing to 24 min.", "Together these used 17 vCPU-hours."]}}